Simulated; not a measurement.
{"fragment": "AlCl3", "formula": "AlCl3", "face": "W(110)", "about": "Part of a network of reactions for the thermal atomic layer deposition of W on itself. The slab was cut from the crystal at rev-vdW-DF2's lattice (a = 3.172 Å), and is 6.7 Å thick, with its lowest 50% of atoms held. In rev-vdW-DF2's tests of this slab with Cl, CO and an adatom, a finer k-mesh than the energies' moved an energy of adsorption by up to 0.04 eV (2.1%), a wider cell (where the site was the same) by 0.010 eV (0.5%), and more held layers by 0.02 eV (0.8%), where the percentages are of those energies' mean size.", "method": "Plane-wave PAW DFT. rev-vdW-DF2 made the structures and vibrations, from starts that learned potentials proposed, and r²SCAN+rVV10, optB88-vdW and RPBE are single points on those structures. optB88-vdW is close kin to rev-vdW-DF2, so their agreement shows little, and RPBE has no dispersion, so it binds large fragments too weakly. A star marks what is adsorbed. Each fragment is alone in its cell on a clean face, where a film that grows is crowded and rough. Energies are electronic, with no zero-point energy unless they say so. The slab is W64, with its lowest 32 atoms held, in a cell of 1.14 nm² by 25 Å, with a dipole correction. Its k-mesh is 3×3 for structures and 3×3 for energies, which are extrapolated from a Gaussian smearing of 0.2 eV. Each energy had a search for lower electronic states. rev-vdW-DF2's also tested for a magnet, and the other methods have spin only where it found one. Free molecules and solids were relaxed in rev-vdW-DF2 too, in cells and meshes of their own, and each method has one cutoff for them and the slab. Atoms count as bonded within 1.22 times the sum of their covalent radii plus 0.1 Å, and hollows of different stacking aren't told apart. Wavenumbers are with the slab held still, so by the reduced mass the stretch of a bond to one of its atoms is too low, by up to about half where that atom is much the lighter.", "search": "The learned potential PET-MAD relaxed 112 starts, which were made by bringing the free molecule down onto the face, and as that could put its centre on the slab, 48 more that were docked. It then tried 64 changes to the lowest. Another learned potential relaxed 144 more starts. DFT relaxed 5 of the proposed structures.", "known_errors": ["Against 9 binding energies of H, O and small molecules on Ru, Rh and Ir, derived from measurements, the mean absolute error was 0.33 eV (29% of the mean size) in rev-vdW-DF2, 0.49 (43%) in r²SCAN+rVV10, 0.33 (29%) in optB88-vdW and 0.29 (25%) in RPBE. In rev-vdW-DF2, all of them were too strong. RPBE's error is mostly that of NH₃ and two alkanes, which it binds too weakly or not at all. In rev-vdW-DF2, 7 differences between them of over 0.2 eV (0.61 on average) were 25% off, and 100% had the right sign. So rev-vdW-DF2 missed our pass mark (0.2 eV and 25%, with differences under 50% off and 85% right in sign). Trends between faces are barely tested. No measured case had a halogen, a precursor or a large ligand, or was on Mo or a compound.", "In all 26 whole reactions that were checked against tabulated enthalpies (of metal halides, carbonyls and RuO₄), all four methods put the way from the gaseous precursor to the film too far uphill, by a mean 1.6 to 1.9 eV a molecule (47% to 57% of the mean size). Their spread doesn't show this error, and how it's shared among the steps is unknown.", "A random 75 early fragments were searched again, about three times as hard and from another seed. In rev-vdW-DF2 that found a state over 0.1 eV lower (3% of a mean formation energy) in 6 of them, by at most 0.8 eV. The larger ones among them had had about 50 to 65 starts on PET-MAD, where later ones have 112."], "first_starts_that_became_something_else_on_PET-MAD": {"AlCl2* + Cl*": 26, "AlCl* + 2 Cl*": 23}, "adsorption_energy_eV": {"reaction": "AlCl3(g) → AlCl3*", "rev-vdW-DF2": -2.45, "r²SCAN+rVV10": -2.73, "optB88-vdW": -2.43, "RPBE": -1.43, "range": "1.30 eV, 58% of their mean size (0.30 eV without RPBE)", "signs": "agree"}, "formation_energy_eV": {"reaction": "Al(solid) + 3 HCl(g) → AlCl3* + 1.5 H2(g)", "rev-vdW-DF2": -5.46, "r²SCAN+rVV10": -5.86, "optB88-vdW": -5.71, "RPBE": -4.31, "range": "1.55 eV, 29% of their mean size (0.40 eV without RPBE)", "signs": "agree"}, "desorption": {"about": "Whole, by detailed balance with an ideal gas, assuming that every collision sticks with no barrier, on 15 sites a nm². It may react sooner. The adsorbate's atoms vibrate harmonically on a rigid slab, with imaginary modes and those under 50 cm⁻¹ raised to that, which understates the entropy of what is loosely bound.", "°C": [200, 300, 400], "rev-vdW-DF2_zero_point_change_on_adsorbing_eV": 0.01, "free_energy_of_adsorption_at_10_Pa_eV": {"rev-vdW-DF2": [-1.21, -0.97, -0.73], "r²SCAN+rVV10": [-1.49, -1.25, -1.01], "optB88-vdW": [-1.19, -0.95, -0.7], "RPBE": [-0.19, 0.06, 0.3]}, "log10_rate_constant_per_s": {"rev-vdW-DF2": [-9.1, -4.7, -1.7], "r²SCAN+rVV10": [-12.1, -7.2, -3.8], "optB88-vdW": [-8.8, -4.5, -1.5], "RPBE": [1.9, 4.3, 6.0], "range": [14.0, 11.5, 9.8], "range_without_RPBE": [3.3, 2.7, 2.3]}}, "in_rev-vdW-DF2": {"bonded": "Al to 3 W; Cl to 1 W (×2)", "bonds_to_the_slab_Å": {"Al1–W(s)": [2.69, 2.97, 2.97], "Cl2–W(s)": [2.57], "Cl4–W(s)": [2.57]}, "own_bonds_Å": {"Al1–Cl2": 2.29, "Al1–Cl3": 2.12, "Al1–Cl4": 2.28}, "bader_charge_e": -0.37, "bader_charges_e": {"Al1": 1.88, "Cl2": -0.73, "Cl3": -0.79, "Cl4": -0.73}, "work_function_eV": {"clean": 5.02, "with_it": 5.38}, "d_band_centre_of_the_bonded_atoms_when_clean_eV": 0.0, "largest_move_of_a_slab_atom_Å": 0.1, "wavenumbers_cm-1": "32 44 58 63 114 119 172 182 218 320 336 510", "poses_and_their_eV_above_it_on_the_structures_mesh": [["Al to 3 W; Cl to 1 W (×2)", 0.0], ["Al to 3 W; Cl to 2 W (×2)", 0.03], ["Al to 3 W; Cl to 1 W (×3)", 0.06]], "structure_Å": "Al1 0.00 0.00 2.39; Cl2 -2.21 -0.55 2.61; Cl3 1.05 -0.75 4.07; Cl4 -0.22 2.26 2.61; W(s) 1.02 -0.72 0.00; W(s) 0.13 1.89 0.10; W(s) -1.74 -0.76 0.10"}, "doubts": ["Some of these results are doubtful; see the notes after them."], "notes_on_the_results": {"doubts": ["In DFT 1 of its 5 starts didn't stay whole, and the lowest of those became AlCl2* + Cl*, so this minimum may be a high and short-lived one, whose energy is no guide to how strongly the face binds it."]}, "run_times": ["a search for a fragment's poses with the learned potential PET-MAD (68 atoms): 381 s on 16 vCPUs (AMD EPYC).", "relaxations with a learned potential, and not DFT (68 atoms): 20 s on one shared H100.", "rev-vdW-DF2 relaxation of a slab, 6 runs (64 to 68 atoms): 78 to 360 s each on 16 vCPUs (AMD EPYC, Intel Xeon).", "rev-vdW-DF2 single point on a slab, with a search for lower electronic states, 4 runs (64 to 68 atoms): 122 to 772 s each on 16 vCPUs (AMD EPYC, Intel Xeon).", "r²SCAN+rVV10 single point on a slab, with a search for lower electronic states, 2 runs (64 to 68 atoms): 151 to 318 s each on 16 vCPUs (AMD EPYC, Intel Xeon).", "optB88-vdW single point on a slab, with a search for lower electronic states, 2 runs (64 to 68 atoms): 45 to 71 s each on 16 vCPUs (AMD EPYC).", "RPBE single point on a slab, with a search for lower electronic states, 2 runs (64 to 68 atoms): 29 to 30 s each on 16 vCPUs (AMD EPYC).", "rev-vdW-DF2 force constants of an adsorbate by finite differences in the DFT code (68 atoms): 1,025 s on 16 vCPUs (Intel Xeon)."]}